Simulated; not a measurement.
{"formula": "Ba4Ag2Au5", "space_group": "P2/m", "property": "Mössbauer parameters", "of": {"nucleus": "197Au"}, "method": {"name": "r²SCAN", "program": "dft", "known_error": "Those of linear gold(I) were 11 to 38% too small, and those of square-planar gold(III) up to 1.9 mm/s off, most of all where the measured one is near zero."}, "notes": ["Spin–orbit coupling is left out, which can move the gradients at and beside Au. In our tests it moved some heavy elements' by next to nothing, and Bi's in Bi₂Se₃ by over half.", "Where the asymmetry is near 1, the signs and Vzz's axis say little.", "The line was fitted to shifts from −1.47 to +2.45 mm/s, so one outside that range may be further off."], "values": {"sites": {"Au1": {"isomer_shift_mm_per_s": null, "quadrupole_splitting_mm_per_s": -2.63, "Vzz_1e21_V_per_m2": -24.7, "asymmetry": 0.17, "Vzz_axis": "at 86° to its shortest bond (to Ba)"}, "Au2": {"isomer_shift_mm_per_s": null, "quadrupole_splitting_mm_per_s": 2.44, "Vzz_1e21_V_per_m2": 20.0, "asymmetry": 0.98}, "Au3": {"isomer_shift_mm_per_s": null, "quadrupole_splitting_mm_per_s": 2.15, "Vzz_1e21_V_per_m2": 19.3, "asymmetry": 0.56, "Vzz_axis": "along b"}}}, "structure": {"cell": {"a": 8.252, "b": 4.247, "c": 9.466, "beta": 92.68}, "sites": [["Ba", "2m", 0.2263, 0, 0.3559], ["Ba", "2m", 0.2617, 0, 0.8699], ["Ag", "2n", 0.4274, 0.5, 0.6239], ["Au", "1b", 0, 0.5, 0], ["Au", "2n", 0.0944, 0.5, 0.627], ["Au", "2n", 0.3982, 0.5, 0.1202]], "relaxed_in": "r²SCAN", "starting_structure": "a calculated one from the Alexandria database"}, "ground_state": {"method": "r²SCAN", "program": "dft", "energy_above_hull_meV_per_atom": 47, "magnetic_order": "none"}, "notes_on_the_results": {"notes": ["The parameters are for atoms at rest. Velocities are for the γ ray of 77.3 keV. The splitting has the sign of eQVzz, for the ground level's tabulated quadrupole moment Q of +547 mb (Stone, IAEA, INDC(NDS)-0833, 2021). A site's number counts its element's sites in the structure's order.", "At Au1 the isomer shift comes out as +6.77 mm/s.", "At Au2 the isomer shift comes out as +6.63 mm/s.", "At Au2 the asymmetry is so near 1 that the quadrupole splitting and Vzz have no sign.", "At Au3 the isomer shift comes out as +6.63 mm/s.", "By Löwdin's projections in the DFT code, Au1's d orbitals hold 9.77 electrons, and dxy + dx²−y² − (dxz + dyz)/2 − dz² is −0.03, with z along the axis of Vzz; Au2's d orbitals hold 9.74 electrons, and dxy + dx²−y² − (dxz + dyz)/2 − dz² is +0.01, with z along the axis of Vzz; Au3's d orbitals hold 9.75 electrons, and dxy + dx²−y² − (dxz + dyz)/2 − dz² is 0.00, with z along the axis of Vzz. These counts move charge from anions to cations, so they compare only between sites with like neighbours, and to about 0.03 electron. A positive imbalance makes Vzz more positive, but uneven p orbitals, which aren't counted, often outweigh it.", "The isomer shift is against a source in Pt, from the density at the nucleus by a straight line that is fitted to the measured shifts of 12 sites. It misses those by nearly a fifth of their range, so the shift isn't given as a value."]}, "run_times": {"this_property": ["r²SCAN single point with electric field gradients (11 atoms, 576 k-points): 34 s on 16 vCPUs (Intel Xeon).", "r²SCAN single point with electric field gradients on a coarser k-mesh as a check (11 atoms, 280 k-points): 51 s on 4 vCPUs (Intel Xeon).", "r²SCAN single point (11 atoms, 280 k-points): 33 s on 16 vCPUs (Intel Xeon).", "Together these used 21 vCPU-minutes."]}}